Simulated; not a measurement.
{"material": "amorphous Al₀.₆Nb₀.₄O₁.₉ on GaN", "family": "amorphous insulators on GaN and silicon carbide", "design": {"channel": "GaN", "host": "Al", "guest": "Nb", "share": 0.4, "nitrogen": 0}, "what": "one cell of amorphous Al₀.₆Nb₀.₄O₁.₉", "formula": "Al23Nb15O72", "method": "Quenched from the melt with the learned potential PET-MAD, which also gave the vibrations, and relaxed with its cell in r²SCAN (our DFT code). The gap with vibrations is from one snapshot, so its difference from the gap at rest is noisy. A gap is at Γ. It passes over one filled level for every 20 anions, and up to as many empty ones that are spread over fewer than ten atoms. The number of empty levels that are passed over is 1 in r²SCAN, 1 in HSE06, and in dielectric-dependent PBE0 1 at rest and 4 in the snapshot. So those four gaps may not all end on the same level. With 1 empty level passed over in each, and the same filled ones, the gaps would be 3.68, 4.82, 6.01 and 5.66 eV. Our DFT code is version 0.2.0, and VASP is version 6.6.1, in our patched build r10. PET-MAD gives forces in two ways, as the gradient of its energy and by a quicker direct prediction, which needn't agree with it. This cell was quenched with the gradient, and the glasses in the method's own check against measurements with the direct forces. The optical permittivity is from r²SCAN in VASP.", "check_against_measurements": {"summary": "Barriers for holes were compared with 18 photoemission values from three groups, mostly of simple oxides on GaN. A change of insulator within one group's values was 0.63 eV off, against 1.03 eV for predicting no change, but among the metal oxides alone it was hardly better than predicting no change. Barriers for electrons failed the same check (1.6 eV off, no better than no change), and oxynitrides, the interface's own dipole and the other properties are unchecked.", "properties": {"barrier for holes": {"bar": "missed, with an error in a change of 0.63 eV, where 0.5 was allowed and predicting no change gives 1.03", "least_change_taken_as_resolved": "0.65 eV"}}, "failed": {"barrier for electrons": "an error in a change of 1.63 eV, against a bar of 0.50 and 1.60 for predicting no change"}}, "known_limit": "Against 12 measured cases on GaN and SiC, ten of this method's conduction edges were within about 0.8 eV, as often high as low. MgO's was about 3 eV too low, and that of an oxide of Al and Ti 1.5 eV too high. So a change in the barrier for electrons between insulators was no better than predicting none.", "caveats": ["By our own rule, a cell is partly crystallised if its cations' strongest Bragg peak is over half a perfect crystal's. Glassy ones have 0.15 to 0.4 of it, and some lie between.", "The hybrid's gaps of these glasses can miss those of real films by about 2 eV either way. Silica's is 9.9 eV against a measured 8.9 (Afanas'ev and Stesmans, 2000), and MgO's barriers on GaN are 2.3 eV for holes and 0.1 for electrons, against a measured 1.2 and 2.8 (Supardan and colleagues, 2019)."], "quench_ps": 13.8, "partly_crystallised": false, "density_g_cm3": 3.69, "optical_permittivity_zz": 3.406, "gap_ev": {"r2scan": 3.684, "hse06": 4.819, "dielectric_dependent_pbe0": 6.011, "dielectric_dependent_pbe0_with_vibrations": 5.937}, "cations": {"Al": {"anions_around": 4.565, "median_bond_angstrom": 1.813}, "Nb": {"anions_around": 5.533, "median_bond_angstrom": 1.933}}, "largest_force_left_ev_angstrom": 0.05, "structure_from_learned_potential": {"lattice_angstrom": [[11.34, 0.0, 0.0], [0.0, 11.34, 0.0], [0.0, 0.0, 11.34]], "sites_fractional": [["Al", 0.0026, 0.9681, 0.3826], ["O", 0.3624, 0.9251, 0.9574], ["O", 0.1429, 0.3289, 0.1275], ["Nb", 0.8894, 0.7302, 0.6802], ["O", 0.9632, 0.6871, 0.1574], ["Nb", 0.183, 0.9036, 0.6245], ["O", 0.6588, 0.0472, 0.7589], ["O", 0.2829, 0.0376, 0.5234], ["O", 0.978, 0.5956, 0.6767], ["O", 0.1326, 0.8553, 0.1512], ["O", 0.6027, 0.4796, 0.3589], ["O", 0.1857, 0.2159, 0.8923], ["O", 0.6532, 0.5317, 0.1201], ["Nb", 0.3234, 0.2907, 0.8154], ["O", 0.5796, 0.8617, 0.9417], ["Al", 0.9339, 0.1321, 0.1294], ["O", 0.9688, 0.2321, 0.2465], ["Nb", 0.0498, 0.3522, 0.9777], ["O", 0.1202, 0.1001, 0.1193], ["O", 0.7576, 0.024, 0.9821], ["Nb", 0.5641, 0.4468, 0.0119], ["O", 0.4145, 0.5029, 0.0765], ["O", 0.501, 0.6979, 0.7676], ["Nb", 0.0996, 0.4608, 0.6819], ["O", 0.9498, 0.6055, 0.3936], ["Al", 0.4431, 0.1474, 0.1636], ["O", 0.7031, 0.1867, 0.3717], ["Al", 0.6136, 0.5918, 0.7476], ["O", 0.7253, 0.6856, 0.3162], ["Nb", 0.0862, 0.6268, 0.2728], ["O", 0.0454, 0.6887, 0.9299], ["O", 0.9263, 0.8755, 0.0121], ["O", 0.915, 0.9979, 0.2096], ["Al", 0.6829, 0.1622, 0.0385], ["Al", 0.3329, 0.6952, 0.4499], ["O", 0.7857, 0.7007, 0.9899], ["Al", 0.9603, 0.4463, 0.4014], ["Al", 0.5213, 0.0744, 0.7006], ["O", 0.9639, 0.8249, 0.3224], ["O", 0.6264, 0.5024, 0.8722], ["O", 0.0588, 0.4396, 0.5305], ["O", 0.5976, 0.2965, 0.0649], ["Al", 0.7082, 0.5348, 0.2639], ["O", 0.8289, 0.438, 0.2792], ["O", 0.8883, 0.3129, 0.4442], ["Nb", 0.2121, 0.9707, 0.0742], ["Al", 0.3708, 0.2953, 0.3316], ["O", 0.3544, 0.0169, 0.1531], ["O", 0.2621, 0.8046, 0.7506], ["O", 0.9617, 0.2175, 0.0007], ["Al", 0.9696, 0.8521, 0.162], ["Al", 0.4863, 0.9341, 0.0549], ["O", 0.1835, 0.0358, 0.7166], ["Al", 0.822, 0.2827, 0.3007], ["O", 0.5799, 0.5174, 0.6138], ["O", 0.4673, 0.1666, 0.3138], ["Al", 0.1102, 0.0936, 0.8356], ["O", 0.835, 0.1883, 0.6589], ["O", 0.2075, 0.6919, 0.357], ["O", 0.7066, 0.9183, 0.3083], ["O", 0.0706, 0.9066, 0.511], ["Nb", 0.4927, 0.4966, 0.4795], ["Al", 0.5604, 0.1898, 0.4344], ["O", 0.518, 0.8286, 0.167], ["O", 0.3458, 0.5598, 0.5238], ["O", 0.4482, 0.9361, 0.6931], ["O", 0.8831, 0.0592, 0.4313], ["O", 0.7782, 0.1683, 0.1696], ["Nb", 0.2812, 0.4437, 0.1494], ["Al", 0.1793, 0.1358, 0.4667], ["O", 0.8315, 0.8624, 0.8048], ["O", 0.4289, 0.3776, 0.892], ["O", 0.7419, 0.2312, 0.902], ["O", 0.2081, 0.4452, 0.9512], ["O", 0.1862, 0.5882, 0.1272], ["Al", 0.8581, 0.7299, 0.3875], ["O", 0.4811, 0.6773, 0.3922], ["Al", 0.9246, 0.6338, 0.0166], ["Al", 0.7808, 0.0524, 0.3077], ["O", 0.8416, 0.7766, 0.533], ["Al", 0.9919, 0.8959, 0.869], ["O", 0.3294, 0.6987, 0.9401], ["Al", 0.1235, 0.2039, 0.2468], ["O", 0.9597, 0.0533, 0.8254], ["O", 0.2489, 0.3669, 0.6903], ["O", 0.9549, 0.4794, 0.0143], ["O", 0.3415, 0.4502, 0.3011], ["Nb", 0.7982, 0.1209, 0.8011], ["O", 0.1303, 0.9622, 0.9251], ["O", 0.467, 0.323, 0.4642], ["Nb", 0.7475, 0.8563, 0.9458], ["O", 0.1915, 0.5833, 0.7612], ["O", 0.0251, 0.3742, 0.8023], ["O", 0.3593, 0.2769, 0.1606], ["O", 0.3169, 0.8245, 0.5332], ["Nb", 0.1956, 0.6141, 0.9221], ["O", 0.4925, 0.9083, 0.4041], ["O", 0.5242, 0.0897, 0.5465], ["Al", 0.9204, 0.1849, 0.5272], ["O", 0.0847, 0.4682, 0.2987], ["O", 0.7501, 0.6614, 0.7305], ["Al", 0.4159, 0.9586, 0.528], ["O", 0.5515, 0.0774, 0.0758], ["O", 0.4229, 0.1742, 0.7628], ["O", 0.2277, 0.246, 0.3627], ["Nb", 0.5794, 0.8078, 0.314], ["O", 0.0321, 0.8345, 0.7273], ["O", 0.114, 0.0664, 0.341], ["Nb", 0.4048, 0.8176, 0.8202], ["O", 0.0678, 0.1783, 0.5592]]}, "structure_after_r2scan": {"lattice_angstrom": [[10.99, 0.06, 0.096], [0.06, 11.216, 0.087], [0.096, 0.087, 11.562]], "sites_fractional": [["Al", 0.0231, 0.9543, 0.405], ["O", 0.3539, 0.9037, 0.9782], ["O", 0.1426, 0.3794, 0.0725], ["Nb", 0.8901, 0.7286, 0.6784], ["O", 0.954, 0.7, 0.1563], ["Nb", 0.1952, 0.902, 0.6391], ["O", 0.678, 0.0369, 0.7631], ["O", 0.2931, 0.0317, 0.5326], ["O", 0.9846, 0.5956, 0.6774], ["O", 0.1267, 0.8561, 0.1579], ["O", 0.6156, 0.4633, 0.3722], ["O", 0.1875, 0.2197, 0.8818], ["O", 0.6388, 0.5033, 0.1273], ["Nb", 0.3283, 0.2797, 0.8007], ["O", 0.5686, 0.8707, 0.9416], ["Al", 0.9408, 0.1498, 0.1223], ["O", 0.9917, 0.2356, 0.242], ["Nb", 0.0333, 0.3749, 0.9468], ["O", 0.1144, 0.1018, 0.1188], ["O", 0.7569, 0.0379, 0.9788], ["Nb", 0.5387, 0.4388, 0.0178], ["O", 0.3898, 0.4971, 0.0772], ["O", 0.5245, 0.7031, 0.7637], ["Nb", 0.108, 0.4607, 0.6669], ["O", 0.9464, 0.6108, 0.3874], ["Al", 0.4406, 0.1649, 0.1602], ["O", 0.7128, 0.1656, 0.361], ["Al", 0.6194, 0.5757, 0.7515], ["O", 0.72, 0.671, 0.3089], ["Nb", 0.0842, 0.6556, 0.2772], ["O", 0.0385, 0.7158, 0.9192], ["O", 0.9192, 0.8864, 0.0151], ["O", 0.8938, 0.0105, 0.2062], ["Al", 0.6766, 0.1698, 0.0455], ["Al", 0.3319, 0.6898, 0.4609], ["O", 0.7709, 0.7168, 0.0011], ["Al", 0.9658, 0.4466, 0.39], ["Al", 0.5404, 0.0648, 0.6974], ["O", 0.971, 0.8284, 0.3242], ["O", 0.6076, 0.4985, 0.8827], ["O", 0.0592, 0.4398, 0.5222], ["O", 0.5405, 0.2765, 0.0781], ["Al", 0.708, 0.5209, 0.262], ["O", 0.8414, 0.4365, 0.2731], ["O", 0.8929, 0.3055, 0.4352], ["Nb", 0.2093, 0.9677, 0.0737], ["Al", 0.361, 0.2922, 0.3459], ["O", 0.3501, 0.0273, 0.1498], ["O", 0.2642, 0.813, 0.7742], ["O", 0.9613, 0.226, 0.9829], ["Al", 0.9586, 0.8657, 0.1636], ["Al", 0.48, 0.9355, 0.0702], ["O", 0.1941, 0.0389, 0.7248], ["Al", 0.8344, 0.278, 0.289], ["O", 0.5787, 0.5012, 0.624], ["O", 0.4704, 0.1768, 0.3094], ["Al", 0.1044, 0.0974, 0.8347], ["O", 0.8228, 0.2027, 0.6595], ["O", 0.2069, 0.7075, 0.3696], ["O", 0.7325, 0.8822, 0.3445], ["O", 0.0871, 0.8831, 0.5218], ["Nb", 0.4975, 0.4784, 0.4876], ["Al", 0.5657, 0.1793, 0.4288], ["O", 0.5235, 0.8227, 0.1715], ["O", 0.3454, 0.5458, 0.5182], ["O", 0.4585, 0.93, 0.6991], ["O", 0.8955, 0.0445, 0.4469], ["O", 0.7867, 0.2134, 0.1492], ["Nb", 0.2535, 0.4596, 0.172], ["Al", 0.1819, 0.1302, 0.4819], ["O", 0.838, 0.8491, 0.8085], ["O", 0.4062, 0.3727, 0.8956], ["O", 0.7129, 0.2445, 0.9056], ["O", 0.1623, 0.4954, 0.8787], ["O", 0.1944, 0.6167, 0.1491], ["Al", 0.8425, 0.741, 0.3837], ["O", 0.4837, 0.6718, 0.397], ["Al", 0.9203, 0.6528, 0.0152], ["Al", 0.7918, 0.0274, 0.3329], ["O", 0.8366, 0.7693, 0.5338], ["Al", 0.9978, 0.8812, 0.8741], ["O", 0.345, 0.6741, 0.9128], ["Al", 0.1483, 0.1855, 0.2555], ["O", 0.9529, 0.0536, 0.8192], ["O", 0.2583, 0.3625, 0.6769], ["O", 0.9299, 0.4981, 0.9894], ["O", 0.3545, 0.4436, 0.3045], ["Nb", 0.7979, 0.1418, 0.808], ["O", 0.1266, 0.9676, 0.9285], ["O", 0.468, 0.3072, 0.4767], ["Nb", 0.7465, 0.8709, 0.9424], ["O", 0.2071, 0.6079, 0.6899], ["O", 0.0136, 0.366, 0.7759], ["O", 0.297, 0.2554, 0.1922], ["O", 0.3333, 0.8138, 0.5517], ["Nb", 0.1929, 0.6534, 0.8443], ["O", 0.4955, 0.9082, 0.4008], ["O", 0.5429, 0.0765, 0.5447], ["Al", 0.9162, 0.1838, 0.5321], ["O", 0.098, 0.4813, 0.2918], ["O", 0.7591, 0.6447, 0.7353], ["Al", 0.4296, 0.9485, 0.5347], ["O", 0.5606, 0.0666, 0.0977], ["O", 0.4483, 0.1715, 0.7605], ["O", 0.2168, 0.2503, 0.3923], ["Nb", 0.577, 0.7943, 0.3179], ["O", 0.043, 0.8331, 0.7289], ["O", 0.1311, 0.0539, 0.351], ["Nb", 0.4283, 0.8115, 0.8355], ["O", 0.0632, 0.1612, 0.5728]]}, "run_times": ["r²SCAN and HSE06 on the channel's crystal in our DFT code (4 atoms): 11 s on 16 vCPUs (Intel Xeon).", "melt and quench of the insulator on the channel with PET-MAD, 10 runs (293 atoms): 751 to 2,015 s each on 16 vCPUs (AMD EPYC, Intel Xeon).", "r²SCAN relaxation of the stack in our DFT code, 10 runs (383 atoms): 513 to 1,626 s each on 16 vCPUs (Intel Xeon).", "melt, quench and vibrations of the glass with PET-MAD, on its energy's gradient, 6 runs (110 atoms): 4,054 to 4,277 s each on 4 vCPUs (AMD EPYC).", "r²SCAN relaxation of the glass in our DFT code, 6 runs (110 atoms): 140 to 361 s each on 16 vCPUs (AMD EPYC, Intel Xeon).", "levels of the glass in our DFT code, once with HSE06 and twice with dielectric-dependent PBE0, 6 runs (110 atoms): 184 to 586 s each on 16 vCPUs (AMD EPYC, Intel Xeon)."]}